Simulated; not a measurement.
{"formula": "CuCr3O8", "space_group": "C2/m", "property": "band gap", "method": {"name": "HSE06, without phonons or spin–orbit coupling", "program": "The DFT code for HSE06 without symmetry, with its own PAW data, and the DFT code for the rest", "known_error": "In our tests on 44 magnetic insulators of 3d metals, HSE06 missed the measured gap, mostly an edge of absorption, by 0.7 eV on average, and was usually too wide."}, "notes": ["The least direct gap is taken within one spin.", "HSE06's band edges were sought on its k-mesh, at points where the ground state's bands lie at or near their edges, and where its own levels pointed to a narrower gap. So a place that symmetry doesn't fix is usually taken from those bands, and is only rough.", "HSE06 can hold up moments and open a false gap in a compound that is really a metal, as many with one d electron or a mixed valence are.", "Coordinates of k are in the reciprocal axes of the conventional cell.", "The remaining notes are on the crystal's structure and ground state.", "r²SCAN+U can choose the wrong magnetic order, or give one to a crystal that really has none."], "values": {"band_gap_eV": 0.7, "gap_type": "indirect", "valence_top_at": "zone-boundary point k = (1, 0, −0.5)", "conduction_bottom_at": "Γ", "least_direct_gap_eV": 0.96, "least_direct_gap_at": "near k = (1, 0.25, 0)", "sizes_of_the_largest_moments_within_atomic_spheres_μB": {"Cr": 2.41, "Cu": 0.65, "O": 0.1}}, "structure": {"cell": {"a": 8.155, "b": 5.496, "c": 6.291, "beta": 92.81}, "sites": [["Cu", "2a", 0, 0, 0], ["Cr", "2c", 0, 0, 0.5], ["Cr", "4i", 0.3535, 0, 0.2625], ["O", "4i", 0.2377, 0, 0.0469], ["O", "4i", 0.2351, 0, 0.4656], ["O", "8j", 0.0294, 0.2446, 0.7308]], "relaxed_in": "r²SCAN+U (U = 1 eV on Cr)", "starting_structure": "a calculated one from the Alexandria database"}, "ground_state": {"method": "r²SCAN+U", "program": "dft", "energy_above_hull_meV_per_atom": null, "band_gap_eV": 0.3, "magnetic_order": "ferromagnetic"}, "notes_on_the_results": {"notes": ["Both edges belong to the majority spin.", "HSE06 was run without symmetry, from five starts, in each of which it was first converged with the atoms moved at random by about 0.03 Å in each coordinate.", "All five reached the state that is given.", "That state lies 6.4 meV per atom below the one that HSE06 reaches from the usual start, with symmetry, on the same structure.", "Further starts, or a larger cell, might reach a lower state.", "The structure wasn't relaxed in HSE06's state, and any distortion would change the gap.", "If that state has less symmetry than the structure, an edge may lie at only some of the k-points that the structure makes equivalent."]}, "run_times": {"this_property": ["HSE06 single point with band energies, 5 runs (12 atoms, 64 k-points, spin-polarised): from 41 s (bands at 9 k-points) to 57 s (bands at 10 k-points) on 16 vCPUs (AMD EPYC), summing to 4.0 min.", "PBEsol+U single point (12 atoms, 18 k-points, spin-polarised): 4 s on 4 vCPUs (AMD EPYC).", "HSE06 single point (12 atoms, 64 k-points, spin-polarised): 2.8 min on 16 vCPUs (AMD EPYC).", "HSE06 single point with band energies (12 atoms, 64 k-points, spin-polarised, from the usual start, bands at 44 k-points): 63 s on 16 vCPUs (Intel Xeon).", "HSE06 search for a lower state (12 atoms, 64 k-points, spin-polarised, without symmetry, with all 5 starts and their SCFs on moved atoms, bands at 64 k-points): 11 min on 16 vCPUs (Intel Xeon).", "Together these used 5.0 vCPU-hours."]}}